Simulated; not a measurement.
{"material": "amorphous Al₀.₇Mg₀.₃O₁.₃₅ on GaAs", "family": "amorphous insulators on silicon, germanium and other cubic channels", "design": {"channel": "GaAs", "host": "Al", "guest": "Mg", "share": 0.3, "nitrogen": 0}, "what": "one cell of amorphous Al₀.₇Mg₀.₃O₁.₃₅", "formula": "Al38Mg16O73", "method": "Quenched from the melt with the learned potential PET-MAD, which also gave the vibrations, and relaxed with its cell in r²SCAN (our DFT code). The gap with vibrations is from one snapshot, so its difference from the gap at rest is noisy. A gap is at Γ. It passes over one filled level for every 20 anions, and up to as many empty ones that are spread over fewer than ten atoms. Our DFT code is version 0.2.0, and VASP is version 6.6.1, in our patched build r10. PET-MAD gives forces in two ways, as the gradient of its energy and by a quicker direct prediction, which needn't agree with it. This cell was quenched with the gradient, and the glasses in the method's own check against measurements with the direct forces. The optical permittivity is from r²SCAN in VASP.", "check_against_measurements": {"summary": "This method failed its check, against internal photoemission from one group on 12 channels and photoemission from seven groups on silicon. Between channels, a change in the insulator's conduction edge over the channel's valence edge was 0.68 eV off (root mean square), where 0.5 was allowed and predicting no change gives 0.70. A change of insulator was 0.69 eV off for electrons, against 0.64, and 0.87 for holes, against 0.92. Without silica, both were about twice as far off as predicting no change. Against internal photoemission, the conduction edges of insulators other than silica lay 0.5 eV too low on silicon, on average, and 0.5 eV too high on germanium. Barriers for holes were 0.7 eV too high on average, and Al₂O₃'s and HfO₂'s on silicon 0.9 to 2.3 eV too high. Nine of the alloy channels weren't compared, SiGe among them. The channel's gap, which the barrier for electrons subtracts, is unchecked, as are the density, the permittivity and the bonds.", "properties": {}}, "caveats": ["By our own rule, a cell is partly crystallised if its cations' strongest Bragg peak is over half a perfect crystal's. Glassy ones have 0.15 to 0.4 of it, and some lie between.", "The hybrid's gaps of these glasses can miss those of real films by about 2 eV either way. Silica's is 9.9 eV against a measured 8.9 (Afanas'ev and Stesmans, 2000)."], "quench_ps": 14.1, "partly_crystallised": false, "density_g_cm3": 2.921, "optical_permittivity_zz": 2.696, "gap_ev": {"r2scan": 4.053, "hse06": 5.109, "dielectric_dependent_pbe0": 7.038, "dielectric_dependent_pbe0_with_vibrations": 6.718}, "cations": {"Al": {"anions_around": 4.342, "median_bond_angstrom": 1.786}, "Mg": {"anions_around": 4.812, "median_bond_angstrom": 2.04}}, "largest_force_left_ev_angstrom": 0.024, "structure_from_learned_potential": {"lattice_angstrom": [[11.386, 0.0, 0.0], [0.0, 11.386, 0.0], [0.0, 0.0, 11.386]], "sites_fractional": [["Al", 0.7308, 0.926, 0.333], ["Mg", 0.3936, 0.2808, 0.6645], ["Al", 0.8446, 0.8936, 0.5451], ["O", 0.4469, 0.0115, 0.395], ["O", 0.7693, 0.5818, 0.3226], ["O", 0.431, 0.5413, 0.8419], ["Al", 0.7877, 0.2082, 0.4876], ["O", 0.2197, 0.8973, 0.6743], ["O", 0.1474, 0.4335, 0.3736], ["O", 0.1199, 0.8257, 0.1741], ["Mg", 0.8833, 0.397, 0.6256], ["Al", 0.7566, 0.9461, 0.8096], ["O", 0.3867, 0.9843, 0.8559], ["O", 0.2316, 0.6325, 0.2198], ["Al", 0.2656, 0.2491, 0.172], ["Al", 0.5652, 0.4731, 0.8008], ["Al", 0.3225, 0.5266, 0.1485], ["O", 0.0245, 0.6442, 0.3465], ["Mg", 0.1392, 0.3147, 0.7702], ["O", 0.7015, 0.6102, 0.0237], ["Mg", 0.584, 0.3828, 0.5328], ["Al", 0.1554, 0.5898, 0.4163], ["O", 0.4976, 0.9992, 0.1009], ["Al", 0.1527, 0.8063, 0.7817], ["O", 0.8916, 0.1965, 0.0806], ["O", 0.5763, 0.4043, 0.9417], ["O", 0.8227, 0.8182, 0.3892], ["O", 0.2805, 0.7216, 0.8275], ["Mg", 0.1103, 0.0074, 0.198], ["O", 0.6551, 0.0571, 0.7401], ["O", 0.177, 0.983, 0.4139], ["Al", 0.3833, 0.6696, 0.4715], ["O", 0.0617, 0.5272, 0.1256], ["Mg", 0.6048, 0.587, 0.3876], ["O", 0.0993, 0.6856, 0.6947], ["Al", 0.0035, 0.5651, 0.7445], ["O", 0.6386, 0.2109, 0.5426], ["O", 0.4893, 0.2329, 0.2592], ["O", 0.114, 0.2886, 0.1716], ["O", 0.6582, 0.5954, 0.7838], ["O", 0.6566, 0.9543, 0.4699], ["Al", 0.6024, 0.2521, 0.9435], ["Al", 0.0218, 0.0367, 0.4509], ["O", 0.9939, 0.8877, 0.5071], ["O", 0.9063, 0.4169, 0.2433], ["Mg", 0.6665, 0.9764, 0.1018], ["Al", 0.5955, 0.5037, 0.0603], ["Al", 0.7839, 0.4181, 0.3398], ["O", 0.3504, 0.2005, 0.0465], ["Al", 0.4937, 0.8775, 0.3277], ["Al", 0.097, 0.4971, 0.9739], ["Mg", 0.4393, 0.3892, 0.3394], ["O", 0.7633, 0.2327, 0.3055], ["O", 0.0992, 0.0852, 0.043], ["Mg", 0.932, 0.1016, 0.679], ["Mg", 0.1541, 0.8448, 0.52], ["O", 0.0785, 0.3439, 0.9464], ["O", 0.6827, 0.4204, 0.1548], ["Al", 0.6835, 0.2143, 0.7093], ["O", 0.2031, 0.4956, 0.7897], ["O", 0.6172, 0.2008, 0.0881], ["Al", 0.6337, 0.288, 0.2295], ["Al", 0.0838, 0.036, 0.8977], ["O", 0.0135, 0.4145, 0.7196], ["O", 0.8553, 0.948, 0.6937], ["O", 0.8555, 0.0651, 0.4765], ["Al", 0.5969, 0.8399, 0.5565], ["Al", 0.8674, 0.1396, 0.2312], ["O", 0.323, 0.3881, 0.2113], ["Al", 0.0578, 0.4153, 0.2433], ["Al", 0.4719, 0.1434, 0.1327], ["O", 0.9561, 0.1159, 0.8553], ["O", 0.756, 0.0119, 0.954], ["O", 0.2215, 0.2776, 0.6196], ["O", 0.7742, 0.7997, 0.8735], ["Mg", 0.5337, 0.0805, 0.518], ["O", 0.3741, 0.6736, 0.6259], ["Mg", 0.222, 0.0871, 0.647], ["O", 0.3288, 0.3027, 0.8315], ["Al", 0.3912, 0.668, 0.9415], ["Al", 0.2451, 0.6089, 0.69], ["O", 0.4578, 0.57, 0.0837], ["Mg", 0.9329, 0.7612, 0.9471], ["Mg", 0.8225, 0.5432, 0.1387], ["O", 0.5146, 0.9009, 0.6676], ["O", 0.5083, 0.7691, 0.4458], ["Al", 0.8319, 0.1458, 0.9429], ["O", 0.5018, 0.1646, 0.8684], ["Al", 0.239, 0.3829, 0.5119], ["Al", 0.3166, 0.4451, 0.8769], ["O", 0.6371, 0.5467, 0.5518], ["Al", 0.3414, 0.1526, 0.8927], ["O", 0.4318, 0.5654, 0.3679], ["Al", 0.0656, 0.6754, 0.1929], ["O", 0.333, 0.7697, 0.0456], ["O", 0.9985, 0.0917, 0.2978], ["O", 0.2387, 0.7194, 0.4373], ["O", 0.0656, 0.1079, 0.5812], ["Al", 0.4981, 0.0376, 0.7581], ["O", 0.2679, 0.1083, 0.2353], ["O", 0.0618, 0.8792, 0.8837], ["Al", 0.7291, 0.6247, 0.6443], ["O", 0.782, 0.0142, 0.2191], ["O", 0.826, 0.2325, 0.6508], ["O", 0.3499, 0.8687, 0.2695], ["O", 0.7286, 0.7745, 0.6011], ["Al", 0.0422, 0.2313, 0.0457], ["O", 0.8703, 0.5739, 0.6629], ["O", 0.1964, 0.1177, 0.8261], ["O", 0.6199, 0.8613, 0.2453], ["Al", 0.8758, 0.6948, 0.3191], ["O", 0.0027, 0.6027, 0.9018], ["O", 0.3976, 0.3606, 0.5033], ["Al", 0.6628, 0.6983, 0.9028], ["O", 0.9104, 0.701, 0.1601], ["Mg", 0.4335, 0.8946, 0.9903], ["O", 0.4153, 0.1131, 0.6462], ["O", 0.2066, 0.5286, 0.5548], ["Al", 0.2674, 0.7796, 0.1801], ["O", 0.7349, 0.2403, 0.8661], ["O", 0.5738, 0.3478, 0.7089], ["Mg", 0.3762, 0.8249, 0.7213], ["Al", 0.3058, 0.0074, 0.3413], ["O", 0.5208, 0.759, 0.9149], ["O", 0.2566, 0.5114, 0.0043], ["O", 0.6194, 0.3995, 0.3599], ["O", 0.8334, 0.3603, 0.4721]]}, "structure_after_r2scan": {"lattice_angstrom": [[11.676, 0.241, -0.09], [0.241, 11.043, 0.111], [-0.09, 0.111, 11.393]], "sites_fractional": [["Al", 0.7241, 0.9222, 0.3371], ["Mg", 0.3912, 0.2828, 0.6673], ["Al", 0.8518, 0.8903, 0.5559], ["O", 0.4242, 0.0065, 0.4092], ["O", 0.7728, 0.5814, 0.3339], ["O", 0.4235, 0.5378, 0.8446], ["Al", 0.7868, 0.2072, 0.4946], ["O", 0.2344, 0.8987, 0.6677], ["O", 0.1529, 0.4249, 0.3635], ["O", 0.1229, 0.8242, 0.1784], ["Mg", 0.8764, 0.4036, 0.6237], ["Al", 0.7484, 0.9483, 0.8105], ["O", 0.3895, 0.9881, 0.8583], ["O", 0.245, 0.6162, 0.2341], ["Al", 0.2594, 0.2417, 0.1685], ["Al", 0.5587, 0.4775, 0.8016], ["Al", 0.3197, 0.5145, 0.1407], ["O", 0.0331, 0.6465, 0.3472], ["Mg", 0.1395, 0.3093, 0.7635], ["O", 0.6894, 0.6179, 0.0308], ["Mg", 0.5825, 0.3921, 0.5337], ["Al", 0.1786, 0.591, 0.3903], ["O", 0.5119, 0.9941, 0.1018], ["Al", 0.168, 0.8109, 0.7758], ["O", 0.8905, 0.1947, 0.0813], ["O", 0.5855, 0.4094, 0.9413], ["O", 0.8224, 0.8201, 0.4058], ["O", 0.2852, 0.7241, 0.833], ["Mg", 0.1049, 0.009, 0.2062], ["O", 0.6544, 0.0565, 0.7371], ["O", 0.1642, 0.9714, 0.4097], ["Al", 0.3918, 0.673, 0.4758], ["O", 0.0585, 0.5448, 0.1252], ["Mg", 0.613, 0.595, 0.3946], ["O", 0.1116, 0.6944, 0.68], ["Al", 0.0222, 0.5631, 0.732], ["O", 0.6401, 0.217, 0.5428], ["O", 0.5061, 0.2116, 0.2779], ["O", 0.1131, 0.2956, 0.1623], ["O", 0.6509, 0.5982, 0.7831], ["O", 0.6335, 0.97, 0.453], ["Al", 0.6019, 0.2511, 0.9421], ["Al", 0.0189, 0.0299, 0.4573], ["O", 0.9966, 0.8787, 0.521], ["O", 0.9069, 0.4217, 0.2386], ["Mg", 0.6752, 0.9506, 0.1012], ["Al", 0.5947, 0.5032, 0.0639], ["Al", 0.7873, 0.4125, 0.3356], ["O", 0.3521, 0.1874, 0.053], ["Al", 0.4957, 0.8829, 0.3349], ["Al", 0.0878, 0.5067, 0.9765], ["Mg", 0.4447, 0.3877, 0.3394], ["O", 0.7667, 0.2321, 0.3065], ["O", 0.099, 0.0856, 0.045], ["Mg", 0.9333, 0.0993, 0.6839], ["Mg", 0.1547, 0.8337, 0.5256], ["O", 0.0645, 0.3536, 0.9417], ["O", 0.6846, 0.424, 0.1641], ["Al", 0.6792, 0.2166, 0.7075], ["O", 0.2014, 0.4966, 0.7727], ["O", 0.6099, 0.213, 0.0915], ["Al", 0.6352, 0.2868, 0.2364], ["Al", 0.0876, 0.0406, 0.8981], ["O", 0.0188, 0.4125, 0.6946], ["O", 0.8674, 0.9329, 0.7155], ["O", 0.851, 0.0556, 0.4966], ["Al", 0.5944, 0.8598, 0.558], ["Al", 0.8619, 0.1338, 0.2292], ["O", 0.3326, 0.3728, 0.2082], ["Al", 0.0543, 0.421, 0.2406], ["Al", 0.4819, 0.1414, 0.1376], ["O", 0.9576, 0.1233, 0.8594], ["O", 0.7611, 0.0081, 0.9562], ["O", 0.2245, 0.2716, 0.6152], ["O", 0.759, 0.7964, 0.8631], ["Mg", 0.5092, 0.1278, 0.4819], ["O", 0.3789, 0.6657, 0.6291], ["Mg", 0.2233, 0.0855, 0.6452], ["O", 0.3239, 0.3013, 0.8326], ["Al", 0.3898, 0.6673, 0.9459], ["Al", 0.2483, 0.6039, 0.6699], ["O", 0.4514, 0.5583, 0.081], ["Mg", 0.9295, 0.7802, 0.8365], ["Mg", 0.81, 0.5615, 0.1486], ["O", 0.5209, 0.8916, 0.6836], ["O", 0.5123, 0.7713, 0.4567], ["Al", 0.8333, 0.1439, 0.9438], ["O", 0.5029, 0.166, 0.8686], ["Al", 0.2393, 0.3713, 0.4987], ["Al", 0.3072, 0.4485, 0.8721], ["O", 0.6605, 0.5448, 0.5568], ["Al", 0.3444, 0.1487, 0.8951], ["O", 0.4466, 0.5611, 0.3848], ["Al", 0.0424, 0.6929, 0.1909], ["O", 0.3298, 0.7658, 0.0531], ["O", 0.9868, 0.0857, 0.3047], ["O", 0.2505, 0.7238, 0.4335], ["O", 0.0631, 0.1046, 0.585], ["Al", 0.4995, 0.0372, 0.7552], ["O", 0.2522, 0.1053, 0.2434], ["O", 0.0688, 0.8859, 0.8638], ["Al", 0.7323, 0.6359, 0.653], ["O", 0.7755, 0.0094, 0.2214], ["O", 0.8204, 0.2348, 0.6567], ["O", 0.3554, 0.8639, 0.2678], ["O", 0.727, 0.7911, 0.6047], ["Al", 0.0352, 0.2359, 0.0423], ["O", 0.8775, 0.5998, 0.677], ["O", 0.1962, 0.1215, 0.8278], ["O", 0.6198, 0.847, 0.2544], ["Al", 0.8785, 0.6918, 0.3381], ["O", 0.0125, 0.6139, 0.8825], ["O", 0.3972, 0.3381, 0.4943], ["Al", 0.6535, 0.7, 0.9026], ["O", 0.8928, 0.7143, 0.1828], ["Mg", 0.4285, 0.895, 0.0007], ["O", 0.4215, 0.1149, 0.6413], ["O", 0.2208, 0.5249, 0.5365], ["Al", 0.2681, 0.7699, 0.1893], ["O", 0.7305, 0.2372, 0.8658], ["O", 0.5651, 0.3522, 0.708], ["Mg", 0.3861, 0.8173, 0.7283], ["Al", 0.293, 0.9943, 0.3453], ["O", 0.5122, 0.7581, 0.9176], ["O", 0.2455, 0.5058, 0.0016], ["O", 0.621, 0.3982, 0.3627], ["O", 0.8418, 0.3545, 0.4691]]}, "run_times": ["r²SCAN and HSE06 on the channel's crystal in our DFT code (8 atoms): 46 s on 16 vCPUs (Intel Xeon).", "melt and quench of the insulator on the channel with PET-MAD, 10 runs (255 atoms): 782 to 1,379 s each on 16 vCPUs (AMD EPYC, Intel Xeon).", "r²SCAN relaxation of the stack in our DFT code, 10 runs (255 atoms): 209 to 495 s each on 16 vCPUs (Intel Xeon).", "melt, quench and vibrations of the glass with PET-MAD, on its energy's gradient, 6 runs (127 atoms): 3,859 to 5,765 s each on 4 vCPUs (AMD EPYC).", "r²SCAN relaxation of the glass in our DFT code, 6 runs (127 atoms): 131 to 364 s each on 16 vCPUs (AMD EPYC, Intel Xeon).", "levels of the glass in our DFT code, once with HSE06 and twice with dielectric-dependent PBE0, 6 runs (127 atoms): 166 to 451 s each on 16 vCPUs (AMD EPYC, Intel Xeon)."]}